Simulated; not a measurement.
{"formula": "Sr3GeO5", "space_group": "P4/ncc", "property": "lattice thermal conductivity", "of": {"temperature_K": 300}, "method": {"name": "the phonons' Boltzmann equation with three-phonon, four-phonon and isotope scattering, and wave-like tunnelling between branches, on forces from r²SCAN", "program": "The DFT code, phono3py 4.13 and FourPhonon 1.3, with our own scripts for the force constants", "known_error": "In our test of r²SCAN near 300 K on 44 crystals that are bonded in three dimensions, it lay typically 13% above single crystals' measured values and 50% above polycrystals', and one in ten was off by a factor of 2."}, "notes": ["The crystal is taken as perfectly ordered, and any mixing of its elements on one kind of site, as in a solid solution, would usually lower the conductivity, and greatly if their masses differ widely.", "The conductivity is a mean over directions, for the perfect lattice as it is at 0 K, whether or not that survives to this temperature.", "The force constants were fitted to the forces in 40 randomly displaced supercells, with Born charges found by perturbation theory with r²SCAN.", "The strongest bonds set the cubic forces' share, which says little of a loosely held atom.", "The carriers' medians are weighted by the heat that each mode carries, and that of the free path needn't be the product of the other two. These medians follow whichever modes still carry the heat, so more scattering can raise them.", "Branches are counted from the lowest at each wavevector.", "The phonons' mesh has 147 wavevectors, and a listed mode's share of the heat is that of all its equivalent wavevectors together. The modes nearest Γ also stand for the longer waves that the mesh misses, so their shares, and those of the lowest frequencies, depend on the mesh.", "Tunnelling between branches is in the conductivity, and is left out of the shares of the heat and of the medians.", "The grains' walls are taken to scatter every phonon. The values by axis within one grain have the bulk crystal's tunnelling.", "An element's sites are numbered in the order in which the structure lists them.", "Wavevectors q are in the reciprocal axes of the conventional cell.", "The remaining notes are on the crystal's structure and ground state.", "The gap in r²SCAN is typically 20 to 30% too narrow, by our tests."], "caution": "The crystal's structure or ground state is in some doubt; see the notes after the results.", "structure": {"origin_choice": 2, "cell": {"a": 7.073, "c": 11.117}, "sites": [["Sr", "4c", 0.25, 0.25, -0.0114], ["Sr", "8f", 0.0559, 0.9441, 0.25], ["Ge", "4b", 0.75, 0.25, 0], ["O", "4c", 0.25, 0.25, 0.2079], ["O", "16g", 0.163, 0.5755, 0.4023]], "relaxed_in": "r²SCAN", "starting_structure": "a calculated one from the Materials Project"}, "values": {"conductivity_W_per_m_K": 2.3, "conductivity_by_axis_W_per_m_K": {"a": 2.4, "b": 2.4, "c": 2.1}, "isotopically_pure_conductivity_W_per_m_K": 2.3, "conductivity_in_100_nm_grains_W_per_m_K": 2.0, "conductivity_by_axis_within_one_100_nm_grain_W_per_m_K": {"a": 2.1, "b": 2.1, "c": 1.8}, "frequency_below_which_heat_is_carried_in_100_nm_grains_cm-1": {"50%": 64, "90%": 170}, "percent_of_heat_by_the_lowest_three_branches_in_100_nm_grains": 46, "lattice_thermal_diffusivity_mm2_per_s": 1.0, "isochoric_heat_capacity_MJ_per_m3_K": 2.21, "heat_carriers": {"median_free_path_nm": 9.6, "median_speed_km_per_s": 2.2, "median_lifetime_ps": 4.7, "percent_of_heat_capacity_that_carries_half_the_heat": 1.4}, "frequency_below_which_heat_is_carried_cm-1": {"50%": 53, "90%": 149}, "percent_of_heat_by_frequency_cm-1": {"0 to 50": 43, "50 to 100": 36, "100 to 150": 12, "150 to 200": 3, "200 to 250": 1, "250 to 300": 2, "over 300": 4}, "percent_of_heat_by_branch": {"1": 19, "2": 19, "3": 14, "4": 3, "5": 8, "6": 2, "7 to 108": 35}, "modes_that_carry_the_most_heat": [{"branch": 2, "at": "q = (1/7, 0, 0)", "equivalent_wavevectors": 4, "frequency_cm-1": 23, "speed_km_per_s": 3.3, "lifetime_ps": 33, "percent_of_heat": 6.1}, {"branch": 5, "at": "q = (0, 0, 1/3)", "equivalent_wavevectors": 2, "frequency_cm-1": 52, "speed_km_per_s": 4.5, "lifetime_ps": 14, "percent_of_heat": 4.3}, {"branch": 1, "at": "q = (1/7, 0, 1/3)", "equivalent_wavevectors": 8, "frequency_cm-1": 32, "speed_km_per_s": 2.6, "lifetime_ps": 13, "percent_of_heat": 3.7}, {"branch": 2, "at": "q = (1/7, 0, 1/3)", "equivalent_wavevectors": 8, "frequency_cm-1": 35, "speed_km_per_s": 2.5, "lifetime_ps": 13, "percent_of_heat": 3.6}, {"branch": 3, "at": "q = (1/7, 1/7, 0)", "equivalent_wavevectors": 4, "frequency_cm-1": 32, "speed_km_per_s": 3.3, "lifetime_ps": 19, "percent_of_heat": 3.4}, {"branch": 1, "at": "q = (1/7, 0, 0)", "equivalent_wavevectors": 4, "frequency_cm-1": 17, "speed_km_per_s": 2.4, "lifetime_ps": 33, "percent_of_heat": 3.3}, {"branch": 3, "at": "q = (1/7, 0, 0)", "equivalent_wavevectors": 4, "frequency_cm-1": 29, "speed_km_per_s": 3.7, "lifetime_ps": 13, "percent_of_heat": 3.0}, {"branch": 3, "at": "q = (2/7, 1/7, 0)", "equivalent_wavevectors": 8, "frequency_cm-1": 49, "speed_km_per_s": 3.0, "lifetime_ps": 10, "percent_of_heat": 2.5}], "heat_capacity_weighted_anharmonic_linewidth_percent_of_frequency": 3.6, "cubic_forces_at_classical_thermal_displacements_percent_of_harmonic": 16, "four_phonon_percent_of_heat_carrying_phonons_scattering": 13, "tunnelling_percent_of_conductivity": 26}, "ground_state": {"method": "r²SCAN", "program": "dft", "energy_above_hull_meV_per_atom": 6, "magnetic_order": "none"}, "notes_on_the_results": {"notes": ["The conductivity would be 13% higher without four-phonon scattering, and unchanged in the relaxation-time approximation.", "Our own correction for the longest sound waves, which phono3py's mesh samples poorly, gives 10% of the conductivity.", "Tunnelling isn't calculated again for the mean values without four-phonon scattering, with one isotope of each element and in grains, but is held at 0.59 W/(m K).", "By the fitted force constants, the lowest optical mode at Γ is 48 cm⁻¹, with 68% of its kinetic energy on Sr (48% on Sr1 and 19% on Sr2) and 26% on O (25% on O2); and the lowest mode of the waves that double the cell, at Z, is 43 cm⁻¹, moving the atoms mostly perpendicular to c, with 60% of its kinetic energy on Sr (37% on Sr1 and 22% on Sr2), 24% on O (22% on O2) and 16% on Ge.", "A separate calculation of its harmonic spectrum, by frozen waves, found no imaginary mode at its own wavevectors.", "The remaining notes are on the crystal's structure and ground state.", "The crystal's relaxation moved far from the starting structure."]}, "run_times": {"this_property": ["Drawing of randomly displaced supercells: 2 s on 4 vCPUs (AMD EPYC).", "r²SCAN single point, 44 runs: from 12 s (108 atoms, 2 k-points) to 2.7 min (180 atoms, 6 k-points) on 16 vCPUs (AMD EPYC), summing to 22 min.", "r²SCAN DFPT permittivity and Born charges with their ground state (36 atoms, 16 k-points, further k-points of its own for the field's response): 42 s on 16 vCPUs (AMD EPYC).", "phono3py and FourPhonon, phonon Boltzmann transport with three-phonon scattering and randomly sampled four-phonon processes, after a fit of force constants to given forces (36 atoms, 147 three-phonon q-points): 3.3 min on 16 vCPUs (AMD EPYC).", "Together these used 7.1 vCPU-hours."]}}